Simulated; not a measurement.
{"formula": "ZrCo4Ga3", "space_group": "R-3m", "property": "altermagnetism and spin splitting", "method": {"name": "r²SCAN", "program": "dft", "known_error": "Its classing of a given order agreed with a second analysis for all 137 antiferromagnets in our tests, so it is as sure as the calculated order and structure."}, "notes": ["In the calculated order, spins are opposed in 1/3 of the Co1–Co1 pairs at 2.88 Å and in 1/3 of the Co1–Co2 pairs at 2.92 Å. An element's sites are numbered as they come in the structure. The real crystal's pattern can be another.", "The remaining notes are on the crystal's structure and ground state.", "r²SCAN puts the magnetic metals Cr, Fe and Co too low in energy beside many of their compounds, so one that has been made can seem unstable, most of all where that element is among its competing phases.", "r²SCAN can give a metal moments that are too large, or that the real one lacks, and can choose the wrong order."], "caution": "The crystal's structure or ground state is in some doubt; see the notes after the results.", "structure": {"cell": {"a": 4.169, "c": 20.473}, "sites": [["Zr", "3a", 0, 0, 0], ["Co", "6c", 0, 0, 0.1279], ["Co", "6c", 0, 0, 0.3804], ["Ga", "3b", 0, 0, 0.5], ["Ga", "6c", 0, 0, 0.2497]], "relaxed_in": "r²SCAN", "starting_structure": "a calculated one from the Alexandria database"}, "values": {"is_altermagnet": false, "largest_spin_moment_within_a_sphere_μB": 1.06}, "ground_state": {"method": "r²SCAN", "program": "dft", "energy_above_hull_meV_per_atom": 48, "magnetic_order": "antiferromagnetic"}, "notes_on_the_results": {"notes": ["It isn't an altermagnet, since a translation takes one spin's atoms to the other's, which makes the two spins' bands the same at every k-point. None of the orders that were searched is one.", "The remaining notes are on the crystal's structure and ground state.", "In its magnetic order, a distortion strains the crystal by up to 2.5% and shifts atoms by up to 0.03 Å, which is averaged out in the structure that is given."]}}